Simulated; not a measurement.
{"property": "binding of a point defect to a dislocation", "host": "InP", "host_structure": "zinc-blende", "dislocation": "perfect 60° dislocation", "burgers_vector": "1/2⟨110⟩, 4.18 Å long", "line": "⟨110⟩", "glide_plane": "{111}", "core": "P core", "form": "glide set, with a 5/7 ring and a single period (rings as seen along the line)", "defect": "Mg in place of In", "series": ["Substitutes for In, and its vacancy, at the perfect 60° dislocation (P core) in InP, by defect", "Mg in place of In at the dislocations of InP, by dislocation"], "definition": "The defect's energy in the perfect crystal less that at its best place found at the core, each over the same cell without it, so that a positive value means attraction. The defect is defined by the atoms added and removed, and may take any shape. The main value has the Fermi level 63% of the way up each method's own gap, which is about as near to the middle as the clean cores stay neutral in HSE06, and on each side the charge that HSE06 makes stable there, among those found. The cores' own bands keep their filling.", "cell": "A periodic cell of 576 atoms, 16.7 Å long along the line, has two straight dislocations of opposite sign. Each lies 20 Å from the nearest other, and the cell was strained to cancel its mean stress, except along the line. They were begun undissociated, and the cell is too small for widely split partials. The two cores are chemically unlike, and can carry opposite charges, which shifts each one's electrostatic potential. One dislocation takes the defect.", "method": "Plane-wave PAW DFT in our DFT code, at 0 K, with no vibrations or spin–orbit coupling. Every run has a cutoff of 330 eV (the middle of its fade, and below the program's default for many elements) and Gaussian smearing of 0.01 eV. r²SCAN relaxed the structures, at its own lattice. The values in HSE06 and a dielectric-dependent r²SCAN hybrid (10.3% exact exchange, which is 1/ε∞ in r²SCAN) are single points on those. Each supercell's energy follows our DFT code's search for lower electronic states, magnetic ones included. The reference is a perfect supercell of 576 atoms with the same length along the line. Forces are under 0.02 eV/Å, at the k-point (¼, ¼, ¼). Charged cells have Kumagai and Oba's correction, with r²SCAN's static permittivity (a mean of 12.7), and the two cells are aligned by the potential at the atoms farthest from the cores. A charge counts only where our own test finds its carriers bound to the defect, and not spread through the cell or along a core. A carrier that only a hybrid's own relaxation would trap is missed.", "search": "At the core the learned potential PET-MAD made 57 relaxations, from unlike sites and from random leaps. At each charge of the main search another learned potential relaxed 37 starts. DFT relaxed 35 structures: the lowest of those and some sites picked for their strain or bonding, and at other charges its own lowest and some with a bond opened. The perfect crystal was searched likewise, with 3 in DFT.", "known_errors": "This kind of calculation missed its small check against measurements. In Si, r²SCAN binds neutral O 44% and neutral B 90% more strongly than measured, and neutral Au 53% more weakly, though measurements average over sites. A weaker check of sites, mostly against images of nitride alloys, passed with 9 of 10: in eight cases in GaN, AlN and diamond (four from one experiment) r²SCAN puts the solute on the observed side of the core, as its size alone would, and in GaN it picks the dislocation that gathers more Al, but not the one that gathers more Mg. Binding energies in other hosts, and the charge levels, are unchecked. In 15 repeats, a cell with 1.8 times the atoms changed r²SCAN's binding by 0.025 eV (3%) on average, and by up to 0.08 eV (20%) for a charged dopant in GaAs. In 5, a longer line changed it by 0.016 eV (1%) on average. In 29 random cases, two searches from different seeds, one twice as wide and neither with exchanges of atoms, gave main values within 0.05 eV in 25. For a vacancy and an interstitial in SiC they differed by 0.6 and 0.7 eV (19 and 66%). In 6 cases the energy at some charge differed by over 0.1 eV, so the other charges and the levels are less sure. On 67 bindings in 14 semiconductors, r²SCAN in VASP differed by 0.024 eV (2%) on average, and at most by 0.18 eV (43%), for Cu in InP. That leaves out five in which VASP ended in another spin state, and those in which it gave no value. In 58 tests of r²SCAN, PBEsol and RPBE on small cells, these settings gave forces within 0.5% of those at 600 eV with the default cores.", "doubts": ["A charged defect's binding here includes the electrostatic potential of a charged line, which depends on the distance to the other core, and in a real crystal on its screening."], "charge": {"at_the_core": 1, "in_the_perfect_crystal": -1}, "binding_energy_eV": {"r²SCAN": 0.53, "HSE06": 0.73, "dielectric-dependent r²SCAN hybrid": 0.49}, "agreement": "All find attraction. They span 0.24 eV, or 41% of their mean size.", "by_charge": {"+3": {"r²SCAN at the core": "4 P at 2.53–2.56 Å, 0.0 μB, but not stable while the clean core is neutral, so the core itself may hold these carriers", "r²SCAN in the perfect crystal": "not calculated"}, "+2": {"r²SCAN at the core": "4 P at 2.54–2.56 Å, 1.0 μB, but not stable while the clean core is neutral, so the core itself may hold these carriers", "r²SCAN in the perfect crystal": "not calculated"}, "+1": {"r²SCAN at the core": "4 P at 2.50–2.83 Å, 0.0 μB", "r²SCAN in the perfect crystal": "leaves holes in a band"}, "0": {"r²SCAN at the core": "4 P at 2.55–2.68 Å, 1.0 μB, and metastable, as freeing carriers to a band gains 0.10 eV", "r²SCAN in the perfect crystal": "leaves holes in a band"}, "−1": {"r²SCAN at the core": "4 P at 2.56–2.67 Å, 0.0 μB", "r²SCAN in the perfect crystal": "4 P at 2.53 Å, 0.0 μB", "binding_eV": {"r²SCAN": 0.17, "HSE06": 0.18}}}, "charge_levels": {"about": "Transitions between the charges that count, in eV above the perfect crystal's valence edge, so with no shallow, hydrogen-like ones. HSE06 has only the charges that r²SCAN makes stable, or nearly so, in or near its gap, at the core or in the crystal. The core's are given only within the window in which the clean core stays neutral, as judged by the clean array's bands and by opening or forming a bond to trap two carriers, with like trials of one.", "r²SCAN": {"crystal's_gap": 1.03, "in_the_perfect_crystal": "none found", "window": [0.53, 0.89], "at_the_core": {"+1/−1": 0.83}, "binding_eV_with_the_Fermi_level_at_the_window's_ends": [0.77, 0.17]}, "HSE06": {"crystal's_gap": 1.36, "in_the_perfect_crystal": "none found", "window": [0.81, 1.2], "at_the_core": {"+1/−1": 1.13}, "binding_eV_with_the_Fermi_level_at_the_window's_ends": [0.83, 0.18]}}, "by_place": {"about": "r²SCAN's binding at each unlike place that it relaxed, with the charge −1 there and in the perfect crystal. It leaves out 2 where the defect didn't hold that charge or the other dislocation changed, which may be lower.", "columns": ["x from the core's middle (Å)", "y", "the clean site's volume (% over the crystal's)", "nearest atoms", "binding (eV)"], "rows": [[1.3, 4.3, 8.2, "4 P at 2.56–2.67 Å", 0.17], [-1.8, 1.1, -2.5, "5 P at 2.48–3.01 Å", 0.13], [-8.4, 11.4, 0.0, "4 P at 2.52–2.53 Å", -0.01, "between the dislocations"], [1.3, 4.3, 8.2, "4 P at 2.55–2.67 Å", -0.21], [1.6, -2.3, -6.5, "4 P at 2.48–2.53 Å", -0.33]]}, "structures_in_r²SCAN": {"about": "Of the main states. Atoms are given in Å from the guest, with z along the line, and at the core y normal to {111}. The crystal's nearest neighbours are 2.56 Å apart. A Löwdin charge depends on its basis, and suits only a comparison of the two places.", "clean_core": {"period_ang": 4.18, "in_8.35_ang_of_line": {"rings_of_3_4_5_or_7_atoms": {"5": 2, "7": 6}, "atoms_without_their_four_usual_neighbours": {"P bonded to 2 In and 1 P": 2, "P bonded to 3 In and 1 P": 2}}, "shortest_and_longest_bonds_ang": {"In–P": [2.49, 2.72], "P–P": [2.21, 2.21]}, "least_and_greatest_bond_angle_deg": [83, 136]}, "at_the_core": {"ang_from_the_core's_middle": 1.8, "side": "away from the extra half-plane (stretched)", "clean_site's_Voronoi_volume_percent_over_the_crystal's": -2.5, "clean_site's_neighbours": {"P": 4}, "electron's_potential_energy_at_the_clean_site_over_the_far_atoms'_eV": 0.03, "nearest_atoms": "4 P at 2.50–2.83 Å", "ang_off_its_site": 0.49, "host_atoms_that_moved_over_0.3_bonds": 1, "Lowdin_charge_e": 1.42, "moment_added_to_the_cell_muB": 0.0, "charge_correction_eV": 0.06, "atoms": ["Mg 0.00 0.00 0.00", "P 0.60 -1.06 2.18", "P 0.23 2.52 0.04", "P 2.19 -1.02 -1.23", "P -2.69 -0.85 -0.13", "P 1.09 -1.31 -3.08", "In -0.28 -3.45 1.77", "In -1.07 3.45 -1.97", "In -1.02 3.40 2.11", "In -0.47 0.02 4.20", "In -0.76 0.12 -4.23", "In 2.72 3.34 0.22", "P 2.42 -1.07 3.41", "In -3.95 0.04 1.94", "P 0.66 -4.41 -0.42", "In -0.17 -3.65 -2.66", "In -4.11 0.08 -2.03", "In 2.94 -3.46 -0.71"]}, "in_the_perfect_crystal": {"nearest_atoms": "4 P at 2.53 Å", "ang_off_its_site": 0.01, "host_atoms_that_moved_over_0.3_bonds": 0, "Lowdin_charge_e": 1.43, "moment_added_to_the_cell_muB": 0.0, "charge_correction_eV": 0.05, "atoms": ["Mg 0.00 0.00 0.00", "P 1.19 -0.84 2.06", "P 1.19 -0.84 -2.06", "P -2.38 -0.84 0.00", "P 0.00 2.53 0.00", "In -2.42 -3.37 0.00", "In 0.03 -0.01 4.15", "In -3.60 -0.02 2.06", "In -3.60 -0.01 -2.06", "In 1.21 -3.37 2.10", "In 1.21 -3.37 -2.10", "In 0.03 -0.01 -4.15", "In -1.18 3.41 -2.05", "In -1.18 3.41 2.06", "In 3.58 -0.02 -2.10", "In 3.58 -0.01 2.10", "In 2.37 3.41 0.00"]}}, "run_times": ["r²SCAN relaxation of the host alone in the dipole's cell, with a search for lower electronic states, in our DFT code (576 atoms): 53 s on one H200.", "a search of a defect's sites and shapes, with the learned potential PET-MAD, 2 runs (576 atoms): 186 to 199 s each on 16 vCPUs (AMD EPYC).", "r²SCAN relaxation of the defect in the dipole's cell, with a search for lower electronic states, in our DFT code, 35 runs (576 atoms): 51 to 212 s each on one H100.", "relaxations with a learned potential, and not DFT, 8 runs (576 atoms): 3 to 17 s each on one shared H100.", "r²SCAN relaxation of the host after the guest has left, in the dipole's cell, with a search for lower electronic states, in our DFT code, 8 runs (576 atoms): 54 to 76 s each on one H100.", "HSE06 single point of the defect in the dipole's cell, with a search for lower electronic states, in our DFT code, 3 runs (576 atoms): 122 to 129 s each on one H100.", "HSE06 single point of the host alone in the dipole's cell, with a search for lower electronic states, in our DFT code (576 atoms): 116 s on one H100.", "r²SCAN relaxation of carriers that the clean core traps, in the dipole's cell, with a search for lower electronic states, in our DFT code (576 atoms): 379 s on one H200.", "HSE06 single point of carriers that the clean core traps, in the dipole's cell, with a search for lower electronic states, in our DFT code (576 atoms): 240 s on one H200.", "r²SCAN relaxation of carriers that the clean core traps, in the dipole's cell, with a search for lower electronic states, in our DFT code, 7 runs (576 atoms): 55 to 415 s each on one H100.", "HSE06 single point of carriers that the clean core traps, in the dipole's cell, with a search for lower electronic states, in our DFT code, 2 runs (576 atoms): 127 to 142 s each on one H100.", "dielectric-dependent r²SCAN hybrid single point of the defect in the dipole's cell, with a search for lower electronic states, in our DFT code (576 atoms): 174 s on one H100.", "dielectric-dependent r²SCAN hybrid single point of the host alone in the dipole's cell, with a search for lower electronic states, in our DFT code (576 atoms): 153 s on one H100.", "r²SCAN relaxation of the host alone in the perfect supercell, with a search for lower electronic states, in our DFT code (576 atoms): 46 s on one H100.", "r²SCAN relaxation of the defect in the perfect supercell, with a search for lower electronic states, in our DFT code, 3 runs (576 atoms): 54 to 100 s each on one H100.", "HSE06 single point of the defect in the perfect supercell, with a search for lower electronic states, in our DFT code (576 atoms): 132 s on one H100.", "HSE06 single point of the host alone in the perfect supercell, with a search for lower electronic states, in our DFT code (576 atoms): 111 s on one H200.", "dielectric-dependent r²SCAN hybrid single point of the defect in the perfect supercell, with a search for lower electronic states, in our DFT code (576 atoms): 166 s on one H100.", "dielectric-dependent r²SCAN hybrid single point of the host alone in the perfect supercell, with a search for lower electronic states, in our DFT code (576 atoms): 148 s on one H200."]}